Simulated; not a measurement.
{"formula": "Bi2ZnPtO6", "space_group": "P2_1/c", "property": "orbital make-up of the electronic states", "method": {"name": "r²SCAN, with Löwdin's projections of the states", "program": "our DFT code", "known_error": "In our tests on 61 crystals, our DFT code and VASP agreed within 0.05 eV on a centre and 1 point on a share nine times in ten, but another choice of orbitals often changes a share by 10 to 60% of itself, and typically moves a centre by 0.1 eV, or by 0.3 for an early metal's d and 0.7 for a metal's p."}, "notes": ["Our DFT code projects the states on free atoms' orbitals, made orthogonal by Löwdin's method, and our own script averages over energy, so counts and shares are approximate.", "A shell's centre is the mean energy of the middle 80% of its filled states, over all its element's atoms, and its marks are the means around their 10% and 90% points. Its count includes its share of the bonds, so a formally empty shell has one too.", "What a shell has below the lowest energy that is counted, as in the 2s bands of N, O and F, is left out, so its count can be short.", "In our tests against measurement (in arXiv:1505.05245 and arXiv:2007.11150), r²SCAN put the d states of Zn and Cd 1.6 to 3.2 eV too high.", "Energies are from the valence-band top, and states are counted down to −12 eV, or −17 for Bi 6s and Zn 3d. A shell may have gaps between its marks, so its centre is a mean and needn't be a level. Weight in a distant band can pull a mark far out, and the centre too.", "The shares of the highest filled and the lowest empty state are means over any states that are degenerate with them. Those within 0.3 eV can differ, since a flatter band nearby can outweigh that state.", "The rest of the states lies in shells that aren't named, such as most elements' outer s, or in no orbital, as between the atoms. Most metals' empty p shells aren't projected on, so their neighbours' counts and shares take in part of that weight.", "These states are calculated without spin–orbit coupling, which would split Bi 6p and Pt 5d.", "The remaining notes are on the crystal's structure and ground state.", "The gap of an oxide of Zn, Cd, In or tetravalent Sn in r²SCAN is often half the real one."], "values": {"filled_shells": {"Bi 6s": {"electrons_per_atom": 1.8, "centre_eV": -8.86, "lower_mark_eV": -10.6, "upper_mark_eV": -1.6}, "Bi 6p": {"electrons_per_atom": 1.3, "centre_eV": -4.17, "lower_mark_eV": -6.6, "upper_mark_eV": -1.3}, "Zn 3d": {"electrons_per_atom": 9.9, "centre_eV": -5.59, "lower_mark_eV": -6.6, "upper_mark_eV": -3.7}, "Pt 5d": {"electrons_per_atom": 7.7, "centre_eV": -3.86, "lower_mark_eV": -6.9, "upper_mark_eV": -0.7}, "O 2p": {"electrons_per_atom": 5.0, "centre_eV": -3.56, "lower_mark_eV": -6.8, "upper_mark_eV": -1.0}}, "shares_within_0.3_eV_of_the_valence_band_top_percent": {"O 2p": 62, "Pt 5d": 24, "Bi 6s": 8, "Bi 6p": 4, "Zn 3d": 1, "the rest": 2}, "shares_within_0.3_eV_of_the_conduction_band_bottom_percent": {"Pt 5d": 38, "O 2p": 27, "Bi 6p": 12, "Bi 6s": 1, "the rest": 22}, "shares_of_the_highest_filled_state_percent": {"O 2p": 63, "Pt 5d": 23, "Bi 6s": 8, "Bi 6p": 3, "the rest": 2}, "shares_of_the_lowest_empty_state_percent": {"Pt 5d": 38, "O 2p": 25, "Bi 6p": 11, "Bi 6s": 1, "the rest": 24}}, "structure": {"cell": {"a": 5.551, "b": 5.816, "c": 9.491, "beta": 124.14}, "sites": [["Bi", "4e", 0.2349, 0.0669, 0.7291], ["Zn", "2a", 0, 0, 0], ["Pt", "2d", 0.5, 0, 0.5], ["O", "4e", 0.1594, 0.0431, 0.256], ["O", "4e", 0.2048, 0.6762, 0.021], ["O", "4e", 0.3509, 0.2274, 0.0657]], "relaxed_in": "r²SCAN", "starting_structure": "a calculated one from the Alexandria database"}, "ground_state": {"method": "r²SCAN", "program": "our DFT code", "energy_above_hull_meV_per_atom": 44, "magnetic_order": "none"}, "run_times": {"this_property": ["Our DFT code, r²SCAN single point with density of states (20 atoms, 100 k-points, 700-point k-mesh for the density of states): 36 s on 16 vCPUs (AMD EPYC)."]}}